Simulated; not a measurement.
{"material": "amorphous GeO₂ on 3C-SiC", "family": "amorphous insulators on silicon, germanium and other cubic channels", "design": {"channel": "3C-SiC", "host": "Ge", "guest": null, "share": 0.2, "nitrogen": 0}, "what": "one periodic stack of amorphous GeO₂ and 3C-SiC(001), with two interfaces", "formula": "C60Ge30O80Si70", "method": "A stack is periodic, with two abrupt interfaces on 3C-SiC(001), and has no native oxide, interlayer, hydrogen or fixed charge. Both of the channel's faces end in Si. The insulator has just enough extra anions to take the electrons of the faces' cut bonds. The insulator was melted and quenched between the faces by the learned potential PET-MAD, with every mass set to 25 u, under restraints that keep the channel whole, its back bonds free of anions, the anions apart and the film unpolarised. Then r²SCAN relaxed it for up to about eight steps at one k-point, with the channel's inner planes held, and lined up the two sides by the potentials at their atoms. The insulator's edges are medians over 6 cells of the glass alone, which PET-MAD quenched and r²SCAN relaxed. They are from PBE0 with 1/ε∞ of exact exchange, in one snapshot of PET-MAD's zero-point and 300 K vibrations. The channel's edges are HSE06's at r²SCAN's lattice, with the valence edge raised as spin–orbit coupling raises r²SCAN's. The code is our DFT code, but for the channel's lattice and spin–orbit shift and the glass's ε∞, which are VASP's.", "check_against_measurements": {"summary": "This method failed its check, against internal photoemission from one group on 12 channels and photoemission from seven groups on silicon. Between channels, a change in the insulator's conduction edge over the channel's valence edge was 0.68 eV off (root mean square), where 0.5 was allowed and predicting no change gives 0.70. A change of insulator was 0.69 eV off for electrons, against 0.64, and 0.87 for holes, against 0.92. Without silica, both were about twice as far off as predicting no change. Against internal photoemission, the conduction edges of insulators other than silica lay 0.5 eV too low on silicon, on average, and 0.5 eV too high on germanium. Barriers for holes were 0.7 eV too high on average, and Al₂O₃'s and HfO₂'s on silicon 0.9 to 2.3 eV too high. Nine of the alloy channels weren't compared, SiGe among them. The channel's gap, which the barrier for electrons subtracts, is unchecked, as are the density, the permittivity and the bonds.", "properties": {}}, "caveats": ["The potential feels no long-range field, and it sets where the ions near the interface end up, and so the interface's dipole. Melting eight pairs again in r²SCAN moved their mean barriers by up to 0.7 eV, and the standard errors leave that out.", "A stack has a gap if r²SCAN gives it over 0.3 eV at its one k-point. The others are averaged in, and the mean is unsound if they are the majority.", "By our own rule, a cell is partly crystallised if its cations' strongest Bragg peak is over half a perfect crystal's. Glassy ones have 0.15 to 0.4 of it, and some lie between.", "The hybrid's gaps of these glasses can miss those of real films by about 2 eV either way. Silica's is 9.9 eV against a measured 8.9 (Afanas'ev and Stesmans, 2000)."], "this_stack": {"electron_barrier_ev": 1.549, "hole_barrier_ev": 2.875, "r2scan_gap_at_one_k_point_ev": 0.066}, "mean_of_all_stacks": {"electron_barrier_ev": 0.73, "hole_barrier_ev": 3.694, "percent_with_a_gap": 80.0}, "partly_crystallised": false, "strongest_bragg_peak_of_the_cations": 0.255, "mean_atom_of_the_channel_faces": {"bonds_to_insulator_anions": 2.1, "bonds_to_insulator_cations": 0.0, "bonds_along_the_face": 0.0, "share_with_under_four_bonds": 0.0}, "largest_force_left_ev_angstrom": 0.055, "quench_ps": 14.4, "structure_from_learned_potential": {"lattice_angstrom": [[8.708, 4.354, 0.0], [-4.354, 8.708, 0.0], [0.0, 0.0, 32.364]], "sites_fractional": [["Si", 0.9816, 0.996, 0.4014], ["Si", 0.2657, 0.0987, 0.4067], ["Si", 0.2046, 0.4058, 0.4021], ["Si", 0.5004, 0.4995, 0.4026], ["Si", 0.4011, 0.7984, 0.4026], ["Si", 0.6936, 0.8992, 0.4017], ["Si", 0.6391, 0.2039, 0.4052], ["Si", 0.9188, 0.3077, 0.3998], ["Si", 0.7944, 0.5945, 0.4011], ["Si", 0.0891, 0.7159, 0.4146], ["C", 0.2488, 0.2492, 0.3703], ["C", 0.3455, 0.955, 0.3725], ["C", 0.4516, 0.6492, 0.369], ["C", 0.5544, 0.3446, 0.372], ["C", 0.6516, 0.0523, 0.3691], ["C", 0.7468, 0.7488, 0.3693], ["C", 0.8514, 0.4499, 0.3673], ["C", 0.9496, 0.1505, 0.3678], ["C", 0.0447, 0.8473, 0.3712], ["C", 0.1492, 0.5563, 0.3718], ["Si", 0.1007, 0.1999, 0.3356], ["Si", 0.1963, 0.8985, 0.3378], ["Si", 0.2969, 0.6013, 0.3376], ["Si", 0.4015, 0.2967, 0.3377], ["Si", 0.4969, 0.0038, 0.3376], ["Si", 0.5991, 0.6995, 0.3359], ["Si", 0.701, 0.3987, 0.336], ["Si", 0.8002, 0.1003, 0.3352], ["Si", 0.8993, 0.7977, 0.3368], ["Si", 0.004, 0.5045, 0.337], ["C", 0.15, 0.05, 0.3027], ["C", 0.45, 0.15, 0.3027], ["C", 0.35, 0.45, 0.3027], ["C", 0.65, 0.55, 0.3027], ["C", 0.55, 0.85, 0.3027], ["C", 0.85, 0.95, 0.3027], ["C", 0.75, 0.25, 0.3027], ["C", 0.05, 0.35, 0.3027], ["C", 0.95, 0.65, 0.3027], ["C", 0.25, 0.75, 0.3027], ["Si", 0.0, 0.0, 0.2691], ["Si", 0.3, 0.1, 0.2691], ["Si", 0.2, 0.4, 0.2691], ["Si", 0.5, 0.5, 0.2691], ["Si", 0.4, 0.8, 0.2691], ["Si", 0.7, 0.9, 0.2691], ["Si", 0.6, 0.2, 0.2691], ["Si", 0.9, 0.3, 0.2691], ["Si", 0.8, 0.6, 0.2691], ["Si", 0.1, 0.7, 0.2691], ["C", 0.25, 0.25, 0.2354], ["C", 0.35, 0.95, 0.2354], ["C", 0.45, 0.65, 0.2354], ["C", 0.55, 0.35, 0.2354], ["C", 0.65, 0.05, 0.2354], ["C", 0.75, 0.75, 0.2354], ["C", 0.85, 0.45, 0.2354], ["C", 0.95, 0.15, 0.2354], ["C", 0.05, 0.85, 0.2354], ["C", 0.15, 0.55, 0.2354], ["Si", 0.1, 0.2, 0.2018], ["Si", 0.2, 0.9, 0.2018], ["Si", 0.3, 0.6, 0.2018], ["Si", 0.4, 0.3, 0.2018], ["Si", 0.5, 1.0, 0.2018], ["Si", 0.6, 0.7, 0.2018], ["Si", 0.7, 0.4, 0.2018], ["Si", 0.8, 0.1, 0.2018], ["Si", 0.9, 0.8, 0.2018], ["Si", 1.0, 0.5, 0.2018], ["C", 0.15, 0.05, 0.1682], ["C", 0.45, 0.15, 0.1682], ["C", 0.35, 0.45, 0.1682], ["C", 0.65, 0.55, 0.1682], ["C", 0.55, 0.85, 0.1682], ["C", 0.85, 0.95, 0.1682], ["C", 0.75, 0.25, 0.1682], ["C", 0.05, 0.35, 0.1682], ["C", 0.95, 0.65, 0.1682], ["C", 0.25, 0.75, 0.1682], ["Si", 0.0, 0.0, 0.1345], ["Si", 0.3, 0.1, 0.1345], ["Si", 0.2, 0.4, 0.1345], ["Si", 0.5, 0.5, 0.1345], ["Si", 0.4, 0.8, 0.1345], ["Si", 0.7, 0.9, 0.1345], ["Si", 0.6, 0.2, 0.1345], ["Si", 0.9, 0.3, 0.1345], ["Si", 0.8, 0.6, 0.1345], ["Si", 0.1, 0.7, 0.1345], ["C", 0.25, 0.25, 0.1009], ["C", 0.35, 0.95, 0.1009], ["C", 0.45, 0.65, 0.1009], ["C", 0.55, 0.35, 0.1009], ["C", 0.65, 0.05, 0.1009], ["C", 0.75, 0.75, 0.1009], ["C", 0.85, 0.45, 0.1009], ["C", 0.95, 0.15, 0.1009], ["C", 0.05, 0.85, 0.1009], ["C", 0.15, 0.55, 0.1009], ["Si", 0.0988, 0.1984, 0.0658], ["Si", 0.1949, 0.9063, 0.0659], ["Si", 0.2984, 0.6041, 0.0674], ["Si", 0.4026, 0.3032, 0.0656], ["Si", 0.5003, 0.0029, 0.0672], ["Si", 0.5987, 0.6995, 0.0685], ["Si", 0.6967, 0.3977, 0.0667], ["Si", 0.8022, 0.0973, 0.0666], ["Si", 0.9017, 0.8018, 0.0666], ["Si", 0.0005, 0.5018, 0.0677], ["C", 0.1445, 0.052, 0.0313], ["C", 0.4551, 0.155, 0.0304], ["C", 0.3506, 0.4573, 0.0329], ["C", 0.6462, 0.5508, 0.0341], ["C", 0.5466, 0.8478, 0.0364], ["C", 0.8494, 0.9473, 0.0318], ["C", 0.7501, 0.2473, 0.0337], ["C", 0.0514, 0.3554, 0.0347], ["C", 0.9503, 0.6502, 0.0343], ["C", 0.2467, 0.7543, 0.0343], ["Si", 0.9724, 0.9958, 0.9864], ["Si", 0.2943, 0.1063, 0.0004], ["Si", 0.1994, 0.4042, 0.0006], ["Si", 0.49, 0.533, 0.9998], ["Si", 0.3934, 0.8172, 0.0026], ["Si", 0.699, 0.8794, 0.003], ["Si", 0.6201, 0.1702, 0.9964], ["Si", 0.9003, 0.3084, 0.0022], ["Si", 0.7999, 0.5967, 0.0023], ["Si", 0.0995, 0.7008, 0.0005], ["O", 0.3164, 0.5655, 0.5991], ["O", 0.7468, 0.7379, 0.9782], ["Ge", 0.5186, 0.4817, 0.9083], ["Ge", 0.2353, 0.5141, 0.8608], ["Ge", 0.5363, 0.4308, 0.5455], ["Ge", 0.9342, 0.3482, 0.858], ["O", 0.4159, 0.5386, 0.5212], ["Ge", 0.3241, 0.4204, 0.6971], ["O", 0.0524, 0.8399, 0.9753], ["O", 0.4055, 0.3771, 0.7432], ["O", 0.1925, 0.6834, 0.8501], ["Ge", 0.294, 0.976, 0.661], ["O", 0.358, 0.0902, 0.8704], ["O", 0.8511, 0.4543, 0.9785], ["O", 0.3589, 0.9164, 0.7996], ["O", 0.7829, 0.2651, 0.4259], ["O", 0.1697, 0.3321, 0.6942], ["O", 0.0151, 0.6456, 0.7035], ["O", 0.5832, 0.1354, 0.4469], ["O", 0.6351, 0.0096, 0.9784], ["Ge", 0.8903, 0.0687, 0.5512], ["O", 0.2506, 0.2576, 0.9771], ["O", 0.6741, 0.2323, 0.9522], ["O", 0.7277, 0.0602, 0.6809], ["O", 0.3281, 0.8287, 0.6328], ["O", 0.1041, 0.9518, 0.8402], ["O", 0.1997, 0.268, 0.609], ["O", 0.6464, 0.6061, 0.899], ["O", 0.6761, 0.2946, 0.6264], ["O", 0.2636, 0.7428, 0.4256], ["Ge", 0.3774, 0.2556, 0.6189], ["O", 0.4107, 0.0904, 0.6381], ["O", 0.1586, 0.7085, 0.5374], ["Ge", 0.0486, 0.7789, 0.8373], ["O", 0.959, 0.2327, 0.5599], ["O", 0.9369, 0.6277, 0.4243], ["Ge", 0.3321, 0.0812, 0.4987], ["O", 0.8253, 0.4821, 0.8413], ["O", 0.979, 0.4422, 0.7624], ["O", 0.4313, 0.365, 0.6576], ["O", 0.0825, 0.7023, 0.626], ["O", 0.5283, 0.7844, 0.746], ["O", 0.0048, 0.152, 0.7346], ["Ge", 0.6282, 0.1663, 0.4986], ["O", 0.0938, 0.4135, 0.8735], ["O", 0.1281, 0.0441, 0.6592], ["Ge", 0.9415, 0.613, 0.7509], ["O", 0.6132, 0.584, 0.6582], ["O", 0.9343, 0.2437, 0.6536], ["O", 0.2043, 0.1593, 0.5265], ["O", 0.8743, 0.9842, 0.941], ["O", 0.5125, 0.0783, 0.7364], ["O", 0.296, 0.5951, 0.6873], ["O", 0.0471, 0.8022, 0.4591], ["O", 0.3483, 0.5332, 0.9022], ["O", 0.7573, 0.9487, 0.7639], ["Ge", 0.5212, 0.1695, 0.8626], ["O", 0.9092, 0.7445, 0.8708], ["O", 0.3471, 0.9589, 0.9772], ["Ge", 0.2522, 0.6675, 0.6392], ["O", 0.9425, 0.2307, 0.8172], ["O", 0.4433, 0.6794, 0.9774], ["Ge", 0.7644, 0.6415, 0.8593], ["O", 0.1169, 0.0495, 0.4263], ["Ge", 0.4222, 0.9287, 0.7495], ["Ge", 0.0676, 0.1899, 0.6849], ["O", 0.2826, 0.9122, 0.4966], ["Ge", 0.6919, 0.0858, 0.7334], ["Ge", 0.1181, 0.8468, 0.5061], ["O", 0.5234, 0.4373, 0.9608], ["O", 0.6279, 0.3435, 0.507], ["Ge", 0.7775, 0.1224, 0.9199], ["O", 0.8775, 0.5081, 0.633], ["O", 0.6475, 0.5481, 0.4253], ["Ge", 0.6292, 0.7711, 0.6597], ["O", 0.7966, 0.043, 0.5972], ["O", 0.8135, 0.7881, 0.6532], ["O", 0.7794, 0.0805, 0.509], ["O", 0.2364, 0.1798, 0.7945], ["O", 0.5492, 0.8485, 0.4253], ["O", 0.7664, 0.6481, 0.745], ["O", 0.143, 0.4384, 0.5369], ["Ge", 0.6872, 0.7829, 0.7714], ["O", 0.4918, 0.0813, 0.5224], ["O", 0.4458, 0.3004, 0.5714], ["Ge", 0.259, 0.0345, 0.8271], ["Ge", 0.9193, 0.2727, 0.7655], ["O", 0.3535, 0.45, 0.4255], ["Ge", 0.131, 0.2782, 0.5591], ["Ge", 0.9376, 0.6621, 0.6546], ["O", 0.3296, 0.4473, 0.82], ["Ge", 0.3707, 0.3026, 0.7909], ["O", 0.6581, 0.0691, 0.8806], ["O", 0.9575, 0.1733, 0.9787], ["O", 0.652, 0.5224, 0.5753], ["O", 0.8359, 0.9532, 0.425], ["O", 0.9982, 0.7343, 0.787], ["O", 0.5505, 0.3339, 0.8813], ["Ge", 0.7031, 0.474, 0.6257], ["O", 0.2926, 0.9269, 0.7133], ["O", 0.1495, 0.5518, 0.9775], ["O", 0.669, 0.7346, 0.8229], ["O", 0.3346, 0.1545, 0.4488], ["Ge", 0.7859, 0.1578, 0.6391], ["O", 0.8836, 0.2514, 0.8996], ["O", 0.7474, 0.2475, 0.7504], ["Ge", 0.2599, 0.5693, 0.5474], ["O", 0.0599, 0.3515, 0.4254], ["O", 0.5159, 0.213, 0.8095], ["O", 0.0057, 0.9392, 0.5385]]}, "structure_after_r2scan": {"lattice_angstrom": [[8.708, 4.354, 0.0], [-4.354, 8.708, 0.0], [0.0, 0.0, 32.364]], "sites_fractional": [["Si", 0.9821, 0.9962, 0.4013], ["Si", 0.2676, 0.0958, 0.4069], ["Si", 0.2052, 0.4043, 0.4025], ["Si", 0.5011, 0.4985, 0.4026], ["Si", 0.402, 0.7976, 0.4021], ["Si", 0.6939, 0.8985, 0.4014], ["Si", 0.6393, 0.2027, 0.405], ["Si", 0.9186, 0.307, 0.4], ["Si", 0.7939, 0.5941, 0.4009], ["Si", 0.0883, 0.7182, 0.4148], ["C", 0.2498, 0.2477, 0.3709], ["C", 0.346, 0.9545, 0.3724], ["C", 0.4521, 0.6481, 0.369], ["C", 0.5546, 0.3436, 0.3723], ["C", 0.6521, 0.0519, 0.3691], ["C", 0.7469, 0.7483, 0.3692], ["C", 0.8516, 0.4493, 0.3675], ["C", 0.9501, 0.1503, 0.3679], ["C", 0.0452, 0.8468, 0.3709], ["C", 0.1503, 0.5527, 0.3708], ["Si", 0.1012, 0.1995, 0.3359], ["Si", 0.1972, 0.8986, 0.3378], ["Si", 0.2984, 0.6011, 0.3372], ["Si", 0.402, 0.2965, 0.3379], ["Si", 0.4977, 0.0035, 0.3375], ["Si", 0.5993, 0.6993, 0.3359], ["Si", 0.7008, 0.3983, 0.3361], ["Si", 0.8003, 0.1002, 0.3353], ["Si", 0.8989, 0.7974, 0.3368], ["Si", 0.0025, 0.5038, 0.3367], ["C", 0.15, 0.05, 0.3027], ["C", 0.45, 0.15, 0.3027], ["C", 0.35, 0.45, 0.3027], ["C", 0.65, 0.55, 0.3027], ["C", 0.55, 0.85, 0.3027], ["C", 0.85, 0.95, 0.3027], ["C", 0.75, 0.25, 0.3027], ["C", 0.05, 0.35, 0.3027], ["C", 0.95, 0.65, 0.3027], ["C", 0.25, 0.75, 0.3027], ["Si", 0.0, 0.0, 0.2691], ["Si", 0.3, 0.1, 0.2691], ["Si", 0.2, 0.4, 0.2691], ["Si", 0.5, 0.5, 0.2691], ["Si", 0.4, 0.8, 0.2691], ["Si", 0.7, 0.9, 0.2691], ["Si", 0.6, 0.2, 0.2691], ["Si", 0.9, 0.3, 0.2691], ["Si", 0.8, 0.6, 0.2691], ["Si", 0.1, 0.7, 0.2691], ["C", 0.25, 0.25, 0.2354], ["C", 0.35, 0.95, 0.2354], ["C", 0.45, 0.65, 0.2354], ["C", 0.55, 0.35, 0.2354], ["C", 0.65, 0.05, 0.2354], ["C", 0.75, 0.75, 0.2354], ["C", 0.85, 0.45, 0.2354], ["C", 0.95, 0.15, 0.2354], ["C", 0.05, 0.85, 0.2354], ["C", 0.15, 0.55, 0.2354], ["Si", 0.1, 0.2, 0.2018], ["Si", 0.2, 0.9, 0.2018], ["Si", 0.3, 0.6, 0.2018], ["Si", 0.4, 0.3, 0.2018], ["Si", 0.5, 1.0, 0.2018], ["Si", 0.6, 0.7, 0.2018], ["Si", 0.7, 0.4, 0.2018], ["Si", 0.8, 0.1, 0.2018], ["Si", 0.9, 0.8, 0.2018], ["Si", 1.0, 0.5, 0.2018], ["C", 0.15, 0.05, 0.1682], ["C", 0.45, 0.15, 0.1682], ["C", 0.35, 0.45, 0.1682], ["C", 0.65, 0.55, 0.1682], ["C", 0.55, 0.85, 0.1682], ["C", 0.85, 0.95, 0.1682], ["C", 0.75, 0.25, 0.1682], ["C", 0.05, 0.35, 0.1682], ["C", 0.95, 0.65, 0.1682], ["C", 0.25, 0.75, 0.1682], ["Si", 0.0, 0.0, 0.1345], ["Si", 0.3, 0.1, 0.1345], ["Si", 0.2, 0.4, 0.1345], ["Si", 0.5, 0.5, 0.1345], ["Si", 0.4, 0.8, 0.1345], ["Si", 0.7, 0.9, 0.1345], ["Si", 0.6, 0.2, 0.1345], ["Si", 0.9, 0.3, 0.1345], ["Si", 0.8, 0.6, 0.1345], ["Si", 0.1, 0.7, 0.1345], ["C", 0.25, 0.25, 0.1009], ["C", 0.35, 0.95, 0.1009], ["C", 0.45, 0.65, 0.1009], ["C", 0.55, 0.35, 0.1009], ["C", 0.65, 0.05, 0.1009], ["C", 0.75, 0.75, 0.1009], ["C", 0.85, 0.45, 0.1009], ["C", 0.95, 0.15, 0.1009], ["C", 0.05, 0.85, 0.1009], ["C", 0.15, 0.55, 0.1009], ["Si", 0.0982, 0.2029, 0.0673], ["Si", 0.1971, 0.9015, 0.0675], ["Si", 0.2985, 0.603, 0.0674], ["Si", 0.4031, 0.3035, 0.0657], ["Si", 0.5009, 0.0023, 0.0672], ["Si", 0.5986, 0.6976, 0.0687], ["Si", 0.6973, 0.3969, 0.0667], ["Si", 0.8019, 0.0965, 0.0665], ["Si", 0.9015, 0.7999, 0.0666], ["Si", 0.0004, 0.5011, 0.0676], ["C", 0.1673, 0.0592, 0.0377], ["C", 0.4582, 0.1556, 0.0305], ["C", 0.3504, 0.4566, 0.0328], ["C", 0.6461, 0.5492, 0.0339], ["C", 0.5438, 0.8458, 0.0368], ["C", 0.8477, 0.9448, 0.0313], ["C", 0.7507, 0.2452, 0.0332], ["C", 0.0516, 0.3534, 0.0342], ["C", 0.9497, 0.6492, 0.0338], ["C", 0.2452, 0.7539, 0.0341], ["Si", 0.946, 0.9831, 0.981], ["Si", 0.3004, 0.1079, 0.0003], ["Si", 0.1999, 0.4044, 0.0007], ["Si", 0.4903, 0.5307, 1.0], ["Si", 0.3922, 0.8149, 0.0027], ["Si", 0.6934, 0.8752, 0.0038], ["Si", 0.6212, 0.169, 0.9963], ["Si", 0.9022, 0.3014, 0.0021], ["Si", 0.7995, 0.5928, 0.0023], ["Si", 0.0982, 0.7009, 0.0009], ["O", 0.3159, 0.5377, 0.5966], ["O", 0.7461, 0.7361, 0.9786], ["Ge", 0.5232, 0.4669, 0.9083], ["Ge", 0.2414, 0.4997, 0.8594], ["Ge", 0.546, 0.4138, 0.5447], ["Ge", 0.9449, 0.3304, 0.8566], ["O", 0.4292, 0.5233, 0.5195], ["Ge", 0.3346, 0.3979, 0.6943], ["O", 0.0506, 0.8461, 0.976], ["O", 0.4156, 0.3662, 0.7412], ["O", 0.1954, 0.6696, 0.8514], ["Ge", 0.3042, 0.9515, 0.6553], ["O", 0.36, 0.0678, 0.8656], ["O", 0.8515, 0.4486, 0.9791], ["O", 0.3579, 0.8935, 0.7944], ["O", 0.7831, 0.2639, 0.426], ["O", 0.1843, 0.3017, 0.6955], ["O", 0.0197, 0.5904, 0.7023], ["O", 0.5871, 0.1312, 0.4472], ["O", 0.6355, 0.0077, 0.9791], ["Ge", 0.9023, 0.0475, 0.5505], ["O", 0.2507, 0.2561, 0.9775], ["O", 0.6745, 0.2274, 0.9513], ["O", 0.7328, 0.0308, 0.6791], ["O", 0.3369, 0.8037, 0.6271], ["O", 0.1063, 0.9328, 0.8347], ["O", 0.2051, 0.2553, 0.6086], ["O", 0.6587, 0.582, 0.8982], ["O", 0.6894, 0.2646, 0.6234], ["O", 0.2626, 0.7408, 0.4243], ["Ge", 0.3836, 0.2349, 0.6159], ["O", 0.4186, 0.0666, 0.6322], ["O", 0.1651, 0.6836, 0.5348], ["Ge", 0.0536, 0.7589, 0.8337], ["O", 0.9683, 0.213, 0.5588], ["O", 0.9377, 0.6286, 0.4236], ["Ge", 0.3435, 0.0617, 0.4985], ["O", 0.8376, 0.4639, 0.8387], ["O", 0.9941, 0.4061, 0.7652], ["O", 0.4429, 0.3362, 0.656], ["O", 0.0877, 0.6887, 0.6278], ["O", 0.5366, 0.7534, 0.7435], ["O", 0.0242, 0.1167, 0.7348], ["Ge", 0.6399, 0.1501, 0.4983], ["O", 0.1039, 0.3939, 0.8731], ["O", 0.1381, 0.0206, 0.6564], ["Ge", 0.9501, 0.5731, 0.7509], ["O", 0.635, 0.5424, 0.6623], ["O", 0.9394, 0.2205, 0.6573], ["O", 0.2186, 0.1253, 0.531], ["O", 0.8619, 0.9795, 0.9363], ["O", 0.5275, 0.0503, 0.7374], ["O", 0.3049, 0.5716, 0.6836], ["O", 0.0493, 0.7979, 0.4601], ["O", 0.3559, 0.5232, 0.9001], ["O", 0.7712, 0.9104, 0.7609], ["Ge", 0.5176, 0.1565, 0.8592], ["O", 0.912, 0.7296, 0.867], ["O", 0.3457, 0.9584, 0.9778], ["Ge", 0.2582, 0.6451, 0.6359], ["O", 0.952, 0.201, 0.8191], ["O", 0.4425, 0.6773, 0.9776], ["Ge", 0.7706, 0.6201, 0.8572], ["O", 0.1182, 0.0462, 0.4264], ["Ge", 0.4325, 0.9006, 0.7457], ["Ge", 0.0805, 0.1621, 0.6846], ["O", 0.2957, 0.8911, 0.4967], ["Ge", 0.7064, 0.0519, 0.7321], ["Ge", 0.1294, 0.8305, 0.5063], ["O", 0.524, 0.4326, 0.9613], ["O", 0.6481, 0.3257, 0.5093], ["Ge", 0.768, 0.1213, 0.9163], ["O", 0.8909, 0.4841, 0.627], ["O", 0.6482, 0.5474, 0.4253], ["Ge", 0.6361, 0.7296, 0.6598], ["O", 0.8173, 0.0148, 0.5975], ["O", 0.82, 0.7548, 0.6577], ["O", 0.7888, 0.0598, 0.509], ["O", 0.2423, 0.1649, 0.7912], ["O", 0.5491, 0.848, 0.425], ["O", 0.7742, 0.6064, 0.7472], ["O", 0.1598, 0.4102, 0.5317], ["Ge", 0.6945, 0.7485, 0.7695], ["O", 0.5043, 0.0624, 0.5217], ["O", 0.4498, 0.2836, 0.5686], ["Ge", 0.2619, 0.0146, 0.8219], ["Ge", 0.9374, 0.235, 0.7662], ["O", 0.3536, 0.4495, 0.4256], ["Ge", 0.1409, 0.257, 0.5578], ["Ge", 0.9451, 0.6293, 0.6544], ["O", 0.328, 0.4361, 0.8167], ["Ge", 0.3735, 0.2912, 0.788], ["O", 0.6571, 0.0596, 0.8772], ["O", 0.9626, 0.1561, 0.9813], ["O", 0.651, 0.5064, 0.5776], ["O", 0.8372, 0.9511, 0.4247], ["O", 0.0137, 0.7009, 0.7839], ["O", 0.5413, 0.3139, 0.8828], ["Ge", 0.7159, 0.4433, 0.6248], ["O", 0.3105, 0.9003, 0.7073], ["O", 0.149, 0.5527, 0.9778], ["O", 0.6688, 0.7085, 0.8215], ["O", 0.3367, 0.1438, 0.4502], ["Ge", 0.7982, 0.13, 0.6386], ["O", 0.884, 0.2468, 0.8999], ["O", 0.7659, 0.2092, 0.7509], ["Ge", 0.2692, 0.5459, 0.544], ["O", 0.06, 0.3515, 0.4255], ["O", 0.521, 0.208, 0.8073], ["O", 0.0173, 0.9163, 0.5401]]}, "definitions": "The barrier for holes is the channel's valence edge less the insulator's, and that for electrons is the insulator's conduction edge less the channel's. By our own rule, the glass's valence edge passes over one filled level for every 20 anions, which in oxides usually puts it 0.2 to 0.7 eV under the highest, and with nitrogen can put it further. Its conduction edge passes over up to as many empty levels that are spread over fewer than ten atoms.", "run_times": ["r²SCAN and HSE06 on the channel's crystal in our DFT code (8 atoms): 9 s on 16 vCPUs (AMD EPYC).", "melt, quench and vibrations of the glass with PET-MAD, 6 runs (114 atoms): 2,234 to 2,953 s each on 4 vCPUs (AMD EPYC).", "r²SCAN relaxation of the glass in our DFT code, 6 runs (114 atoms): 148 to 634 s each on 16 vCPUs (AMD EPYC, Intel Xeon).", "levels of the glass in our DFT code, once with HSE06 and twice with dielectric-dependent PBE0, 6 runs (114 atoms): 408 to 4,064 s each on 16 vCPUs (AMD EPYC, Intel Xeon).", "melt and quench of the insulator on the channel with PET-MAD, 10 runs (240 atoms): 772 to 3,277 s each on 16 vCPUs (AMD EPYC, Intel Xeon).", "r²SCAN relaxation of the stack in our DFT code, 10 runs (240 atoms): 94 to 391 s each on 16 vCPUs (AMD EPYC, Intel Xeon)."]}